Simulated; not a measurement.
{"formula": "K2TbTmS4", "space_group": "P2/m", "property": "refractive index and optical absorption", "method": {"name": "r²SCAN+rVV10 by independent particles, moved to HSE06's gap, without excitons, local fields, phonons or spin–orbit coupling", "program": "our DFT code", "known_error": "We have no test with 4f electrons held in the core, and in our tests on 54 other crystals with direct gaps over 1.2 eV, it missed the refractive index measured below the gap by 3% on average."}, "notes": ["The 4f electrons of Tb and Tm are held in the core, so every transition from or to them is missing, and the real crystal can absorb light below these onsets.", "The onsets share the error of HSE06's gap. In our tests on six semiconductors with 4f electrons in the core, HSE06's gap was narrower than the measured one, mostly an edge of absorption, by 0.35 eV on average and by up to 0.6.", "The remaining notes are on the crystal's structure and ground state.", "Tb and Tm are calculated as trivalent, with their 4f electrons held in the core, so those moments and levels are left out. Their PAW files are pslibrary's, regenerated with an added f projector that was set by agreement with VASP.", "Tm's empty 4f level may really lie below the conduction band, and narrow the gap.", "The gap in r²SCAN+rVV10 is usually too narrow, unless a real 4f level lies inside it."], "values": {"refractive_index_at_long_wavelengths": 2.16, "electronic_permittivity": 4.67, "refractive_index_at_589_nm": 2.26, "refractive_index_at_589_nm_by_polarisation": {"perpendicular to the ab plane": 2.17, "along b": 2.3, "along a": 2.3}, "birefringence_at_long_wavelengths": 0.102, "birefringence_at_589_nm": 0.129, "abbe_number": 16, "onset_of_direct_absorption_at_1_per_μm_eV": 3.9, "onset_above_band_gap_eV": 0.69, "onset_of_direct_absorption_at_10_per_μm_eV": 4.01, "direct_absorption_at_589_nm_per_μm": 0, "efficiency_of_an_ideal_solar_cell_0.5_μm_thick_by_direct_absorption_percent": 0.2}, "structure": {"cell": {"a": 6.926, "b": 3.997, "c": 7.622, "beta": 107.63}, "sites": [["K", "1a", 0, 0, 0], ["K", "1e", 0.5, 0.5, 0], ["Tb", "1f", 0, 0.5, 0.5], ["Tm", "1g", 0.5, 0, 0.5], ["S", "2m", 0.239, 0, 0.7042], ["S", "2n", 0.27, 0.5, 0.2977]], "relaxed_in": "r²SCAN+rVV10", "starting_structure": "a calculated one from the Alexandria database"}, "ground_state": {"method": "r²SCAN+rVV10", "program": "our DFT code", "energy_above_hull_meV_per_atom": 2, "magnetic_order_without_4f_moments": "none"}, "notes_on_the_results": {"notes": ["Every transition is moved up by 0.59 eV, which makes the least direct gap 3.22 eV, as in HSE06. That is also its band gap.", "The transition across r²SCAN+rVV10's least direct gap, at Γ, is weak: its Kane energy 2|p|²/m is 0.02 eV, as a mean over polarisations. That is summed over the 2 transitions within about 0.03 eV of the lowest. The first transition at that point whose mean Kane energy is 1 eV or more lies 0.75 eV higher.", "Direct absorption that is under 1 per μm, but can still matter in a thick piece, begins at the least direct gap of 3.22 eV.", "The polarisations' onsets lie close together: their spread, from where one reaches 1 per μm to where all do, is 0.07 eV.", "Up to 10 eV, the mean ε₂, smoothed by 0.1 eV, has peaks of 7.1 at 4.7 eV, 7.8 at 7.3 eV and 7.2 at 8.4 eV."]}, "run_times": {"this_property": ["Our DFT code, HSE06 single point with band energies (8 atoms, 50 k-points, bands at 4 k-points): 88 s on 16 vCPUs (Intel Xeon).", "Our DFT code, r²SCAN+rVV10 single point with independent-particle optics (8 atoms, 96 k-points, 48-point k-mesh for the optics, 80 bands, k·p interpolation between the k-points): 51 s on 4 vCPUs (Intel Xeon).", "Our DFT code, r²SCAN+rVV10 single point with independent-particle optics (8 atoms, 96 k-points, 1 k-point for the optics, 27 empty bands): 23 s on 4 vCPUs (Intel Xeon).", "Together these used 28 vCPU-minutes."]}}